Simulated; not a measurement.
{"formula": "Cs3Sr2Br4Cl3", "space_group": "Imm2", "property": "refractive index and optical absorption", "method": {"name": "r²SCAN+rVV10 by independent particles, moved to HSE06's gap, without excitons, local fields, phonons or spin–orbit coupling", "program": "dft", "known_error": "In our tests on 54 crystals with direct gaps over 1.2 eV, it missed the refractive index measured below the gap by 3% on average, while Abbe numbers were about a quarter too high, and absorption near the edge was often only half the measured."}, "notes": ["The onsets rest on HSE06's gap, which is too narrow in such halides, and leave out excitons, which lower a real edge and so take back part of that error. In our tests on five, that gap lay from 1.5 eV under the measured edge of absorption to 0.3 above it.", "The remaining notes are on the crystal's structure and ground state.", "The gap of a halide in r²SCAN+rVV10 is typically 25 to 35% too narrow, by our tests."], "caution": "Some of these results are doubtful; see the notes after them.", "values": {"refractive_index_at_long_wavelengths": 1.64, "electronic_permittivity": 2.68, "refractive_index_at_589_nm": 1.66, "refractive_index_at_589_nm_by_polarisation": {"along a": 1.65, "along b": 1.66, "along c": 1.66}, "birefringence_at_long_wavelengths": 0.011, "birefringence_at_589_nm": 0.012, "abbe_number": 40, "onset_of_direct_absorption_at_1_per_μm_eV": 5.77, "onset_above_band_gap_eV": 0.1, "onset_of_direct_absorption_at_10_per_μm_eV": 6.71, "direct_absorption_at_589_nm_per_μm": 0, "efficiency_of_an_ideal_solar_cell_0.5_μm_thick_by_direct_absorption_percent": 0.0}, "structure": {"cell": {"a": 5.607, "b": 29.138, "c": 5.892}, "sites": [["Cs", "2a", 0, 0, 0], ["Cs", "4d", 0, 0.1797, 0.0435], ["Sr", "4d", 0, 0.4027, 0.0408], ["Br", "4d", 0, 0.3005, 0.0386], ["Br", "4d", 0, 0.4088, 0.5418], ["Cl", "2b", 0, 0.5, 0.0542], ["Cl", "4d", 0, 0.0954, 0.5502]], "relaxed_in": "r²SCAN+rVV10", "starting_structure": "a calculated one from the Alexandria database"}, "ground_state": {"method": "r²SCAN+rVV10", "program": "dft", "energy_above_hull_meV_per_atom": 45, "magnetic_order": "none"}, "notes_on_the_results": {"notes": ["Every transition is moved up by 0.62 eV, which makes the least direct gap 5.71 eV, as in HSE06. The band gap in HSE06 is 5.67 eV, and without phonons nothing is absorbed between the two.", "The transition across r²SCAN+rVV10's least direct gap, at Γ, is allowed: its Kane energy 2|p|²/m is 1.24 eV, as a mean over polarisations (3.7 along a, 0.00 along b and 0.00 along c). Another strong transition lies only 0.08 eV higher, and isn't counted.", "Some polarisation reaches 1 per μm at 5.74 eV, and at 5.86 eV all of them do, a spread of 0.12 eV. By axis, it is first reached at 5.74 eV along a, 5.86 eV along b and 5.76 eV along c.", "Up to 13 eV, the mean ε₂, smoothed by 0.1 eV, has peaks of 3.9 at 8.1 eV and 3.2 at 9.7 eV.", "Spin–orbit coupling, which is left out, narrows the band gap by 0.09 eV, and may move the onsets by as much."]}, "run_times": {"this_property": ["HSE06 single point with band energies (12 atoms, 25 k-points, bands at 5 k-points): 27 s on 16 vCPUs (Intel Xeon).", "r²SCAN+rVV10 single point with independent-particle optics (12 atoms, 35 k-points, 139 bands, k·p interpolation between the k-points): 2.6 min on 4 vCPUs (Intel Xeon).", "r²SCAN+rVV10 single point with independent-particle optics (12 atoms, 35 k-points, 1 k-point for the optics, 53 empty bands): 90 s on 4 vCPUs (Intel Xeon).", "Together these used 24 vCPU-minutes."]}}